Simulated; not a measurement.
{"material": "perovskite BaTiO₃ with 2 Sn for Ti in 8 formula units, with its cations in a quasi-random order, stress-free", "wanted": "its permittivity, soft modes and gap, as a capacitor's dielectric", "series": ["perovskite BaTiO₃ with 2 M for Ti in 8 formula units, with its cations in a quasi-random order, stress-free: M changes", "perovskite ATiO₃ with 2 Sn for Ti in 8 formula units, with its cations in a quasi-random order, stress-free: A changes", "perovskite BaTiO₃ with n times 1 Sn for Ti, with its cations in a quasi-random order, stress-free: the share changes", "perovskite BaMO₃ with 2 Sn for M in 8 formula units, with its cations in a quasi-random order, stress-free: M changes"], "method": "Plane-wave PAW DFT in VASP 6.6.1 (a patched build, r10), at 0 K and without spin, in a neutral periodic cell, Ba₈Ti₆Sn₂O₂₄. It has a cutoff of 600 eV, mostly the GW potentials, a correction for Pulay stress, and 8 k-points, moved a quarter of a step off Γ. Its cations' order is the one in that cell whose pair correlations are nearest to a random alloy's. The learned potential PET-MAD searched for distortions from 34 shaken starts, and PBEsol relaxed its lowest 3 minima and went on from the lowest. As the cell repeats, its added Sn atoms form endless rows of sites under 4 Å apart. Each functional relaxed the atoms and the lattice itself, and went on downhill wherever a vibration at Γ was unstable, alone or with a strain, whose stiffness was taken from the learned potential. So only distortions with this cell's period were tried. Force constants are by central differences: along all 117 directions in PBEsol, and along the soft and polar ones (12 in r²SCAN+rVV10 and 14 in the LDA) in the others, with PBEsol's between the rest. Optical permittivities and Born charges are by perturbation theory, which VASP doesn't have for meta-GGAs. So each permittivity that is labelled r²SCAN+rVV10 has that functional's structure and forces, but PBEsol's optical part and Born charges on that structure. For fields of 1 MV/cm, the atoms are relaxed at fixed strain under the field's forces on their zero-field Born charges, with the symmetry that the field leaves. Gaps are on a finer mesh through Γ. A hybrid's is for the r²SCAN+rVV10 structure, as PBEsol's gap there plus the hybrid's change from it on a coarse mesh. The dielectric-dependent hybrid is PBE0 with its share of exact exchange set to 1 over PBEsol's mean optical permittivity there.", "definitions": "Permittivities are relative and at fixed strain, for one domain with classical ions at 0 K, and have no part from moving walls, hopping defects or carriers. a, b and c are the conventional axes of the ideal perovskite structure, as this cell deforms them. Where it shears them, values along a, b and c are along the three perpendicular directions that lie nearest to them. A mean is a third of the trace. A numerical range is for every force constant being 0.1 eV/Å² stiffer or softer, and a permittivity is given as over a value where a direction that carries a dipole is too flat to resolve. The permittivity between two fields is the change in electric displacement over the change in field, each applied to the relaxed cell. An axis's soft mode is the lowest transverse vibration that gives at least a tenth of the ions' permittivity along it, or else the one that gives most. Where several give about a tenth, a slight change in the forces can change which that is. A negative frequency is an imaginary one. A polar distortion is one that allows a polarisation which the ions on their ideal sites wouldn't, and may be only a dopant's off-centring. Shifts are from the nearest ideal sites, less the anions' mean shift. Their polarisation has no part from the electrons, and includes that of the atoms that move around a dopant or vacancy, which isn't ferroelectricity. Space groups hold within 0.012 Å, and coordinations are Hoppe's effective ones. A cell's framework is the bonds of the cations on Ti's sites, up to 1.3 times each one's mean length. The cell counts as its phase while it keeps most of the ideal framework's bonds, gains few others, and keeps roughly its shape, so it may be tilted, distorted, or rebuilt around a dopant.", "known_errors": ["Against measurements, where the first method is judged by marks that were set beforehand. In these checks alone, a cell with any polar distortion counts as having a 1/ε of 0, since none of the measured crystals is ferroelectric.", "1/ε of titanates and KTaO₃ at room temperature, in r²SCAN+rVV10, PBEsol and the LDA: 5 values are off by a mean 46%, 61% and 32%, or with signs −43%, −61% and −12% (mark 20%). That misses. Scored again afterwards, with each polar cell's own permittivity: 5 values are off by a mean 36%, 42% and 32%, or with signs −33%, −41% and −12%.", "1/ε of rutile, titanates and BaZrO₃ under 50 K, in r²SCAN+rVV10, PBEsol and the LDA: 6 values are off by a mean 32%, 49% and 31%, or with signs −27%, −49% and −2.7% (mark 20%). That misses.", "1/ε between undoped oxides or their axes, in r²SCAN+rVV10, PBEsol and the LDA: 20 changes are off by 23%, 24% and 26% of their mean size (mark 50%); the sign is right in 20, 20 and 20 of 20 (mark 80%). That passes. Scored again afterwards, with each polar cell's own permittivity: 20 changes are off by 24%, 26% and 26% of their mean size; the sign is right in 20, 19 and 20 of 20.", "1/ε with doping or alloying, in rutile, perovskites and MgO, where Al in rutile has only a sign, in r²SCAN+rVV10, PBEsol and the LDA: 7 changes are off by 132%, 122% and 136% of their mean size (mark 50%); the sign is right in 8, 5 and 7 of 10 (mark 80%). That misses. Scored again afterwards, with each polar cell's own permittivity: 7 changes are off by 62%, 72% and 63% of their mean size; the sign is right in 8, 6 and 7 of 10.", "Whether a crystal, alloy or strained film is ferroelectric when cold, in r²SCAN+rVV10, PBEsol and the LDA: it's right in 17, 15 and 17 of 19 (mark 80%). That passes.", "SrTiO₃'s permittivity between ±1 MV/cm at room temperature, from a fit that is probably extrapolated, and which of two directions in rutile a field lowers more, in r²SCAN+rVV10, PBEsol and the LDA: 1 value is off by 39%, 54% and 17%, or with signs 39%, 54% and 17% (mark 30%); the sign is right in 1, 1 and 1 of 1 (mark 100%). That misses.", "Undoped oxides' soft modes at room temperature, in r²SCAN+rVV10, PBEsol and the LDA: 11 values are off by a mean 17%, 27% and 15%, or with signs −14%, −27% and −9% (mark 15%). That misses.", "Undoped oxides' lattice constants at room temperature, in r²SCAN+rVV10, PBEsol and the LDA: 12 values are off by a mean 0.2%, 0.3% and 1.2%, or with signs −0.2%, −0.3% and −1.2% (mark 0.5%). That passes.", "Undoped oxides' optical permittivity, which for the first method is PBEsol's on its structure, in r²SCAN+rVV10, PBEsol and the LDA: 7 values are off by a mean 15%, 16% and 15%, or with signs 15%, 16% and 15% (mark 10%). That misses.", "Undoped oxides' gaps, mostly optical ones, in HSE06, the dielectric-dependent hybrid, r²SCAN+rVV10, PBEsol and the LDA: 18 values are off by a mean 8%, 6%, 29%, 42% and 40%, or with signs −2.6%, 3.0%, −29%, −42% and −40% (mark 10%); 11 changes are off by 38%, 20%, 38%, 48% and 43% of their mean size (mark 50%); the sign is right in 10, 11, 10, 9 and 10 of 11 (mark 80%). That passes.", "A ferroelectric cell's permittivity is that of one frozen domain. So a dopant or strain that makes it more polar can lower it here, and yet raise it at room temperature, by bringing the Curie point nearer. No such permittivity has a check against measurements.", "A finer k-mesh moved a soft mode's force constant by up to 0.1 eV/Å² in rutile, anatase and SrTiO₃, which is about 3% of a permittivity of 100, and 30% of one of 1,000. Equivalent axes can differ by as much. Four cases were repeated whole on finer meshes, which moved their gaps by under 1%.", "In the first 63 repeats in Quantum ESPRESSO, with other potentials, PBEsol's 1/ε differed by a median 3%. Soft crystals differed more: KTaO₃'s permittivity was about 330 here and 2,500 there, and BaO's 109 and 75.", "A doped cell is one arrangement, and not an average over them. So the arrangement, and the cell's shape, can decide the sign of a change, and of a trend with the share.", "The learned potential slightly favours polar forms. Of the first 135 cells that were searched again from another seed, two ended lower, by 1 and 4 meV per formula unit. "], "doubts": ["Some of these results are doubtful; see the notes after them."], "static_permittivity_along_a_b_c": {"r²SCAN+rVV10": [38.6, 38.6, 25.7], "PBEsol": [43.5, 43.5, 28.2], "LDA": [58.6, 58.6, 33.8]}, "mean_static_permittivity": {"r²SCAN+rVV10": 34.3, "PBEsol": 38.4, "LDA": 50.3}, "principal_static_permittivities": {"r²SCAN+rVV10": [23.0, 38.8, 41.1], "PBEsol": [25.6, 43.4, 46.2], "LDA": [30.5, 58.0, 62.5]}, "optical_permittivity_along_a_b_c": {"PBEsol on the r²SCAN+rVV10 structure": [5.52, 5.52, 5.32], "PBEsol": [5.54, 5.54, 5.34], "LDA": [5.64, 5.64, 5.48]}, "along b (the most polarisable axis in PBEsol)": {"static_permittivity's_numerical_range": {"r²SCAN+rVV10": [37.9, 39.3], "PBEsol": [42.6, 44.4], "LDA": [57.0, 60.3]}, "permittivity_between_fields_of_±1_MV_per_cm": {"r²SCAN+rVV10": 41.3, "PBEsol": 49.7, "LDA": 148}, "polarisation_gained_in_each_field_uC_per_cm2": {"r²SCAN+rVV10": [3.01, 4.13], "PBEsol": [3.36, 5.26], "LDA": [4.01, 22.08]}, "energy_stored_in_each_field_J_per_cm3": {"r²SCAN+rVV10": [1.46, 2.24], "PBEsol": [1.62, 3.03], "LDA": [1.85, 2.44]}}, "soft_mode_along_a_b_c_per_cm": {"r²SCAN+rVV10": [225, 225, 176], "PBEsol": [214, 214, 131], "LDA": [137, 137, 135]}, "its_share_of_the_ions'_permittivity": {"r²SCAN+rVV10": [0.37, 0.37, 0.18], "PBEsol": [0.35, 0.35, 0.1], "LDA": [0.21, 0.21, 0.11]}, "the_cell's_lowest_and_highest_optical_vibration_per_cm": {"PBEsol": [93, 769]}, "gap_eV": {"r²SCAN+rVV10": 2.93, "PBEsol": 2.54, "LDA": 2.36, "HSE06": 4.09, "dielectric-dependent hybrid": 4.22}, "dielectric-dependent_hybrid's_share_of_exact_exchange": 0.183, "space_group": {"r²SCAN+rVV10": "Cm, with a polar distortion", "PBEsol": "Cm, with a polar distortion", "LDA": "Cm, with a polar distortion"}, "a_b_c_A": {"r²SCAN+rVV10": [4.019, 4.019, 4.076], "PBEsol": [4.008, 4.008, 4.067], "LDA": [3.972, 3.972, 4.016]}, "angles_deg": {"r²SCAN+rVV10": [90.1, 89.9, 90.0], "PBEsol": [90.1, 89.9, 90.0], "LDA": [90.1, 89.9, 90.0]}, "volume_per_formula_unit_A3": {"r²SCAN+rVV10": 65.85, "PBEsol": 65.35, "LDA": 63.37}, "mean_polar_shift_of_Ti_along_a_b_c_A": {"r²SCAN+rVV10": [-0.07, 0.07, -0.15], "PBEsol": [-0.068, 0.068, -0.151], "LDA": [-0.052, 0.052, -0.125]}, "polarisation_of_the_ions'_shifts_by_formal_charges_uC_per_cm2": {"r²SCAN+rVV10": 18.1, "PBEsol": 18.4, "LDA": 15.3}, "mean_angle_at_the_anions_that_join_octahedra_deg": {"r²SCAN+rVV10": 173.8, "PBEsol": 173.7, "LDA": 174.8}, "what_explains_them_in_r²SCAN+rVV10": {"by_element": {"Ba": {"mean_bond_A": 2.853, "shortest_bond_A": 2.773, "coordination": 11.9, "largest_shift_A": 0.1, "mean_PBEsol_born_charge_along_a_b_c_e": [2.78, 2.78, 2.82]}, "Sn": {"mean_bond_A": 2.059, "shortest_bond_A": 2.033, "coordination": 6.0, "largest_shift_A": 0.04, "mean_PBEsol_born_charge_along_a_b_c_e": [5.16, 5.16, 4.51]}, "Ti": {"mean_bond_A": 1.943, "shortest_bond_A": 1.839, "coordination": 5.0, "largest_shift_A": 0.19, "mean_PBEsol_born_charge_along_a_b_c_e": [6.02, 6.02, 5.59]}, "O": {"largest_shift_A": 0.08, "mean_PBEsol_born_charge_along_a_b_c_e": [-2.86, -2.86, -2.72]}}, "framework's_bonds": {"ideal": 48, "lost": 0, "new": 0}, "valence_edge": {"over_the_mean_potential_at_the_oxygen_cores_eV": 122.07, "elements'_shares": {"O": 0.99}}, "conduction_edge": {"over_the_mean_potential_at_the_oxygen_cores_eV": 125.01, "elements'_shares": {"Ti": 0.86, "O": 0.12}}}, "changes": {"from": "perovskite BaTiO₃, stress-free", "1000 over the mean static permittivity": {"r²SCAN+rVV10": 8.7, "PBEsol": 8.2, "LDA": 8.7, "methods_agree_on_the_sign": "yes"}, "the permittivity between fields of ±1 MV/cm along the most polarisable axis": {"r²SCAN+rVV10": -12.1, "PBEsol": -16.7, "LDA": -111.0, "methods_agree_on_the_sign": "yes"}, "the gap, in eV": {"r²SCAN+rVV10": 0.18, "PBEsol": 0.22, "LDA": 0.23, "HSE06": 0.22, "dielectric-dependent hybrid": 0.34, "methods_agree_on_the_sign": "yes"}}, "r²SCAN+rVV10_structure": {"cell_A": [[8.039, -0.003, 0.01], [-0.003, 8.039, -0.01], [0.01, -0.01, 8.152]], "fractional_positions": {"Ba": "0.9948 0.9989 0.9962; 0.9948 0.9989 0.4962; 0.9959 0.5041 0.9957; 0.9959 0.5041 0.4957; 0.5014 0.9986 0.9963; 0.5014 0.9986 0.4963; 0.5011 0.5052 0.9962; 0.5011 0.5052 0.4962", "Sn": "0.2500 0.2500 0.2506; 0.2500 0.2500 0.7506", "Ti": "0.2398 0.7504 0.2355; 0.2398 0.7504 0.7355; 0.7496 0.2602 0.2355; 0.7496 0.2602 0.7355; 0.7413 0.7587 0.2380; 0.7413 0.7587 0.7380", "O": "0.2501 0.2499 0.0012; 0.9928 0.2475 0.2530; 0.2523 0.9920 0.2532; 0.2501 0.2499 0.5012; 0.9928 0.2475 0.7530; 0.2523 0.9920 0.7532; 0.2515 0.7501 0.0102; 0.0051 0.7482 0.2530; 0.2525 0.5072 0.2530; 0.2515 0.7501 0.5102; 0.0051 0.7482 0.7530; 0.2525 0.5072 0.7530; 0.7499 0.2485 0.0102; 0.5080 0.2477 0.2532; 0.7518 0.9919 0.2533; 0.7499 0.2485 0.5102; 0.5080 0.2477 0.7532; 0.7518 0.9919 0.7533; 0.7523 0.7477 0.0095; 0.5081 0.7482 0.2533; 0.7518 0.4949 0.2530; 0.7523 0.7477 0.5095; 0.5081 0.7482 0.7533; 0.7518 0.4949 0.7530"}}, "notes_on_the_results": {"doubts": ["In the LDA a field of 1 MV/cm seems to switch the cell to another polarisation or form, which may even lie slightly lower, so the permittivity between the fields includes that jump, and may not be reversible.", "In r²SCAN+rVV10, PBEsol and the LDA the cell is polar, so its permittivity may be a frozen ferroelectric's, and far from that at room temperature."]}, "run_times": ["a search with the learned potential PET-MAD, 3 runs (20 to 40 atoms): 73 to 157 s each on 16 vCPUs (AMD EPYC).", "PBEsol relaxation in VASP, 4 runs (40 atoms): 252 to 563 s each on 32 vCPUs (AMD EPYC, Intel Xeon).", "PBEsol forces on displaced atoms in VASP, 4 runs (40 atoms): 1,387 to 3,338 s each on 32 vCPUs (AMD EPYC, Intel Xeon).", "r²SCAN+rVV10 relaxation in VASP (40 atoms): 1,435 s on 32 vCPUs (Intel Xeon).", "PBEsol permittivity and Born charges by perturbation theory in VASP, 2 runs (40 atoms): 2,373 to 2,932 s each on 32 vCPUs (AMD EPYC, Intel Xeon).", "r²SCAN+rVV10 forces on displaced atoms in VASP, 4 runs (40 atoms): 802 to 1,321 s each on 32 vCPUs (AMD EPYC, Intel Xeon).", "r²SCAN+rVV10 relaxation under constant forces in VASP, 2 runs (40 atoms): 2,014 to 2,121 s each on 32 vCPUs (AMD EPYC, Intel Xeon).", "r²SCAN+rVV10 levels on a fine mesh in VASP (40 atoms): 1,109 s on 32 vCPUs (AMD EPYC).", "PBEsol relaxation under constant forces in VASP, 2 runs (40 atoms): 370 to 548 s each on 32 vCPUs (AMD EPYC).", "PBEsol levels on a fine mesh in VASP, 2 runs (40 atoms): 394 to 642 s each on 32 vCPUs (AMD EPYC, Intel Xeon).", "LDA relaxation in VASP (40 atoms): 596 s on 32 vCPUs (Intel Xeon).", "LDA forces on displaced atoms in VASP, 2 runs (40 atoms): 825 to 2,199 s each on 32 vCPUs (AMD EPYC).", "LDA permittivity and Born charges by perturbation theory in VASP (40 atoms): 3,373 s on 32 vCPUs (Intel Xeon).", "LDA relaxation under constant forces in VASP, 3 runs (40 atoms): 441 to 1,247 s each on 32 vCPUs (AMD EPYC, Intel Xeon).", "LDA levels on a fine mesh in VASP (40 atoms): 650 s on 32 vCPUs (AMD EPYC).", "HSE06 single point in VASP, 3 runs (20 to 40 atoms): 410 to 1,092 s each on 32 vCPUs (AMD EPYC).", "dielectric-dependent hybrid single point in VASP (40 atoms): 846 s on 32 vCPUs (Intel Xeon).", "PBEsol relaxation in VASP, 7 runs (20 atoms): 140 to 409 s each on 16 vCPUs (AMD EPYC, Intel Xeon).", "PBEsol forces on displaced atoms in VASP, 4 runs (20 atoms): 578 to 845 s each on 16 vCPUs (AMD EPYC).", "r²SCAN+rVV10 relaxation in VASP, 2 runs (20 atoms): 628 to 1,662 s each on 16 vCPUs (AMD EPYC).", "PBEsol permittivity and Born charges by perturbation theory in VASP, 2 runs (20 atoms): 1,086 to 1,120 s each on 16 vCPUs (AMD EPYC, Intel Xeon).", "r²SCAN+rVV10 forces on displaced atoms in VASP, 4 runs (20 atoms): 716 to 1,218 s each on 16 vCPUs (AMD EPYC).", "LDA relaxation in VASP, 2 runs (20 atoms): 174 to 349 s each on 16 vCPUs (AMD EPYC, Intel Xeon).", "LDA forces on displaced atoms in VASP, 2 runs (20 atoms): 438 to 547 s each on 16 vCPUs (AMD EPYC).", "PBEsol levels on a fine mesh in VASP, 2 runs (20 atoms): 127 to 291 s each on 16 vCPUs (AMD EPYC, Intel Xeon)."]}